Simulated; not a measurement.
{"material": "In₀.₂₅Al₀.₇₅N/In₀.₀₆₂₅Al₀.₉₃₇₅N on GaN(0001)", "family": "junctions of wurtzite nitrides and oxides", "design": {"substrate": "GaN", "face": "0001", "first": "In0.25Al0.75N", "second": "In0.0625Al0.9375N"}, "junction": "In₀.₂₅Al₀.₇₅N/In₀.₀₆₂₅Al₀.₉₃₇₅N on GaN(0001)", "substrate": "GaN", "face": "0001", "method": "VASP 6.6.1, with our DFT code for larger cells. Each layer is strained to the substrate's lattice and relaxed in r²SCAN+rVV10. Its band edges are HSE06's, plus the shift that spin–orbit coupling gives the valence edge in r²SCAN. A superlattice of the two, relaxed in r²SCAN, lines them up. An alloy's conduction edge is the centre of its lowest unfolded valley. For the first layer, our DFT code then relaxed the small cell and several random ones of 256 atoms in r²SCAN+rVV10, under the same strain, and calculated their levels in HSE06. The random cells' mean edges take the place of the small cell's. They are lined up with that cell by the mean potential at their atoms. The two programs' energies are matched at the small cell's highest filled and lowest empty levels, and our DFT code's unfolded weights are scaled to match VASP's in the small cell. The superlattice, the spin–orbit shift and the structures that are shown are the small cell's.", "check_against_measurements": {"summary": "Against ten measured wurtzite junctions, all with GaN or ZnO as one side, changes in the barrier for holes were worse than predicting none. That comes from ScAlN on GaN, which missed a second-hand value (Jin et al., 2020, as quoted by Lonergan et al., 2026) by 0.79 eV. Our DFT code gives the same barrier within 0.01, and the cause is unchecked. Scandium was left out of these rules after that was seen. The other nine missed by 0.07 on average, where their measured barriers average only 0.11 and none is over 0.25, so they miss the bar too. Of four barriers for electrons, two came out at about half the measured value, and one at over twice it. Larger barriers are unchecked, and the gaps weren't scored.", "properties": {"barrier for electrons": {"bar": "missed, with only four measured junctions against the six needed, which were 0.18 eV off on barriers that average 0.33", "least_change_taken_as_resolved": "0.35 eV"}, "barrier for holes": {"bar": "missed, with an error in a change of 0.25 eV, or 0.09 without one junction with scandium, where predicting no change has 0.17 and the bar is half of that", "least_change_taken_as_resolved": "0.35 eV"}}, "failed": {"barrier for holes, counting one junction with scandium, which was then left out of the family": "an error in a change of 0.25 eV, against a bar of 0.09 and 0.17 for predicting no change"}}, "limits": "The atoms are at rest and the interfaces abrupt. Each layer is taken as coherent and uniform, whether or not it could be grown so. This method's gaps are mostly too small, by up to about 0.3 eV in cubic III–V compounds, 0.5 in cubic II–VI ones and 0.9 in ZnO, so it can close a narrow gap that is really open. On this polar face the layers' polarisation gives them fields. The barriers are the steps at the interfaces, without those. In the first layer, the small cell lines indium up in a chain, which tends to lift and split its top valence levels. That is why the edges are from larger cells. The splitting and the structures that are shown, the superlattice's too, have the chain, and aren't the random alloy's. The random cells' standard errors are only from the scatter between them, and their edges aren't known to have converged with their size. In the first layer, the highest level of some random cells is a tail state with little of Γ's weight, and their band itself lies lower. The alloy of the second layer has only its small cell. An alloy's small cell can split its top valence bands without any strain, which lifts its valence edge. The small cell also mixes the valleys, so the conduction edge can lie 0.3 eV or more above the cell's lowest level, and is then uncertain by about 0.1. The line-up is the mean over two cuts of the alloy's cell, of which the first is shown. The check against measurements was made without the larger cells, so it doesn't test that step.", "definition": "A barrier is the step in energy that a carrier meets in passing from the first layer into the second, as the mean of the superlattice's two interfaces. For electrons it is the second layer's conduction edge less the first's, and for holes the first layer's valence edge less the second's.", "barriers_eV": {"HSE06": {"electrons": 0.954, "holes": 0.206}, "HSE06 with spin–orbit coupling": {"electrons": 0.954, "holes": 0.204}}, "alignment_as_calculated": "of type I, with both carriers in the first layer, though its smaller barrier is near enough to zero for the method's error to change the type", "fields_along_0001_in_the_superlattices_layers_MV_per_cm": [-3.9, 4.5], "first_layer": {"material": "In0.25Al0.75N", "cell": "one special quasirandom structure of 32 atoms, and 12 random cells of 256 for its edges", "unstrained_a_by_Vegards_law_A": 3.212, "mean_strain_in_plane_percent": -0.93, "strain_along_growth_axis_percent": 0.93, "mean_tensile_stress_in_plane_GPa": -3.3, "mean_bond_lengths_A": {"Al–N": 1.905, "In–N": 2.1}, "band_gap_eV": {"HSE06": 3.557, "HSE06 with spin–orbit coupling": 3.56}, "standard_errors_of_the_random_cells_mean_eV": {"valence_edge": 0.025, "conduction_edge": 0.009, "gap": 0.03}, "small_cells_HSE06_valleys_above_its_own_conduction_edge_eV": {"Γ": [0.0], "U": [1.8, 1.79, 1.79], "K": [2.21], "M": [2.65, 2.62, 2.6]}, "small_cells_r2SCAN_splitting_of_top_two_valence_bands_by_strain_and_its_low_symmetry_eV": 0.212, "small_cells_own_highest_level_above_the_valence_edge_eV": 0.071, "structure_before_relaxing": {"cell_A": [[6.364, 0.0, 0.0], [-3.182, 5.511, 0.0], [0.0, 0.0, 10.37]], "symbols": ["In", "N", "Al", "N", "Al", "N", "Al", "N", "Al", "N", "In", "N", "Al", "N", "Al", "N", "Al", "N", "Al", "N", "In", "N", "Al", "N", "Al", "N", "Al", "N", "In", "N", "Al", "N"], "positions_A": [[0.0, 1.837, 1.296], [0.0, 1.837, 3.241], [1.591, 0.919, 3.889], [1.591, 0.919, 0.648], [0.0, 1.837, 6.481], [0.0, 1.837, 8.426], [1.591, 0.919, 9.074], [1.591, 0.919, 5.833], [-1.591, 4.593, 1.296], [-1.591, 4.593, 3.241], [0.0, 3.674, 3.889], [0.0, 3.674, 0.648], [-1.591, 4.593, 6.481], [-1.591, 4.593, 8.426], [0.0, 3.674, 9.074], [0.0, 3.674, 5.833], [3.182, 1.837, 1.296], [3.182, 1.837, 3.241], [4.773, 0.919, 3.889], [4.773, 0.919, 0.648], [3.182, 1.837, 6.481], [3.182, 1.837, 8.426], [4.773, 0.919, 9.074], [4.773, 0.919, 5.833], [1.591, 4.593, 1.296], [1.591, 4.593, 3.241], [3.182, 3.674, 3.889], [3.182, 3.674, 0.648], [1.591, 4.593, 6.481], [1.591, 4.593, 8.426], [3.182, 3.674, 9.074], [3.182, 3.674, 5.833]]}, "structure_after_relaxing": {"cell_A": [[6.364, 0.0, 0.0], [-3.182, 5.511, 0.0], [0.0, 0.0, 10.408]], "symbols": ["In", "N", "Al", "N", "Al", "N", "Al", "N", "Al", "N", "In", "N", "Al", "N", "Al", "N", "Al", "N", "Al", "N", "In", "N", "Al", "N", "Al", "N", "Al", "N", "In", "N", "Al", "N"], "positions_A": [[0.014, 1.835, 1.274], [0.015, 1.711, 3.361], [1.579, 0.891, 3.894], [1.717, 0.845, 0.571], [-0.004, 1.798, 6.531], [-0.014, 1.81, 8.501], [1.592, 0.897, 9.108], [1.482, 0.834, 5.826], [-1.594, 4.614, 1.245], [-1.696, 4.683, 3.125], [-0.018, 3.708, 3.943], [-0.018, 3.819, 0.591], [-1.616, 4.593, 6.532], [-1.632, 4.587, 8.469], [-0.03, 3.68, 9.098], [-0.114, 3.601, 6.071], [3.171, 1.817, 1.283], [3.17, 1.826, 3.239], [4.784, 0.911, 3.844], [4.645, 0.863, 0.628], [3.193, 1.857, 6.5], [3.18, 1.849, 8.637], [4.755, 0.915, 9.172], [4.905, 0.982, 5.718], [1.582, 4.607, 1.238], [1.694, 4.664, 3.147], [3.198, 3.702, 3.767], [3.186, 3.665, 0.696], [1.656, 4.598, 6.568], [1.603, 4.586, 8.69], [3.189, 3.671, 9.203], [3.339, 3.761, 5.649]]}}, "second_layer": {"material": "In0.0625Al0.9375N", "cell": "one special quasirandom structure of 32 atoms", "unstrained_a_by_Vegards_law_A": 3.129, "mean_strain_in_plane_percent": 1.69, "strain_along_growth_axis_percent": -0.89, "mean_tensile_stress_in_plane_GPa": 7.5, "mean_bond_lengths_A": {"Al–N": 1.911, "In–N": 2.098}, "band_gap_eV": {"HSE06": 4.718, "HSE06 with spin–orbit coupling": 4.718}, "HSE06_valleys_above_conduction_edge_eV": {"Γ": [0.0], "U": [1.27, 1.27, 1.27], "K": [1.58], "M": [1.94, 1.94, 1.94]}, "r2SCAN_splitting_of_top_two_valence_bands_by_strain_and_the_cells_low_symmetry_eV": 0.14, "structure_before_relaxing": {"cell_A": [[6.364, 0.0, 0.0], [-3.182, 5.511, 0.0], [0.0, 0.0, 9.933]], "symbols": ["In", "N", "Al", "N", "Al", "N", "Al", "N", "Al", "N", "Al", "N", "Al", "N", "Al", "N", "Al", "N", "Al", "N", "Al", "N", "Al", "N", "Al", "N", "Al", "N", "Al", "N", "Al", "N"], "positions_A": [[0.0, 1.837, 1.242], [0.0, 1.837, 3.104], [1.591, 0.919, 3.725], [1.591, 0.919, 0.621], [0.0, 1.837, 6.208], [0.0, 1.837, 8.071], [1.591, 0.919, 8.692], [1.591, 0.919, 5.588], [-1.591, 4.593, 1.242], [-1.591, 4.593, 3.104], [0.0, 3.674, 3.725], [0.0, 3.674, 0.621], [-1.591, 4.593, 6.208], [-1.591, 4.593, 8.071], [0.0, 3.674, 8.692], [0.0, 3.674, 5.588], [3.182, 1.837, 1.242], [3.182, 1.837, 3.104], [4.773, 0.919, 3.725], [4.773, 0.919, 0.621], [3.182, 1.837, 6.208], [3.182, 1.837, 8.071], [4.773, 0.919, 8.692], [4.773, 0.919, 5.588], [1.591, 4.593, 1.242], [1.591, 4.593, 3.104], [3.182, 3.674, 3.725], [3.182, 3.674, 0.621], [1.591, 4.593, 6.208], [1.591, 4.593, 8.071], [3.182, 3.674, 8.692], [3.182, 3.674, 5.588]]}, "structure_after_relaxing": {"cell_A": [[6.364, 0.0, 0.0], [-3.182, 5.511, 0.0], [0.0, 0.0, 9.945]], "symbols": ["In", "N", "Al", "N", "Al", "N", "Al", "N", "Al", "N", "Al", "N", "Al", "N", "Al", "N", "Al", "N", "Al", "N", "Al", "N", "Al", "N", "Al", "N", "Al", "N", "Al", "N", "Al", "N"], "positions_A": [[-0.0, 1.837, 1.216], [-0.0, 1.837, 3.35], [1.608, 0.909, 3.757], [1.719, 0.845, 0.572], [-0.0, 1.837, 6.182], [-0.0, 1.837, 8.109], [1.61, 0.907, 8.631], [1.604, 0.911, 5.653], [-1.579, 4.6, 1.208], [-1.586, 4.596, 3.134], [-0.0, 3.694, 3.757], [0.0, 3.822, 0.572], [-1.6, 4.588, 6.194], [-1.604, 4.585, 8.084], [0.0, 3.697, 8.631], [-0.0, 3.689, 5.653], [3.182, 1.823, 1.208], [3.182, 1.831, 3.134], [4.756, 0.909, 3.757], [4.645, 0.845, 0.572], [3.182, 1.847, 6.194], [3.182, 1.853, 8.084], [4.754, 0.907, 8.631], [4.76, 0.911, 5.653], [1.579, 4.6, 1.208], [1.586, 4.596, 3.134], [3.182, 3.674, 3.692], [3.182, 3.674, 0.655], [1.6, 4.588, 6.194], [1.604, 4.585, 8.084], [3.182, 3.674, 8.674], [3.182, 3.674, 5.6]]}}, "superlattice_before_relaxing": {"cell_A": [[6.364, 0.0, 0.0], [-3.182, 5.511, 0.0], [0.0, 0.0, 30.53]], "symbols": ["In", "N", "Al", "N", "Al", "N", "Al", "N", "Al", "N", "In", "N", "Al", "N", "Al", "N", "Al", "N", "Al", "N", "In", "N", "Al", "N", "Al", "N", "Al", "N", "In", "N", "Al", "N", "In", "N", "Al", "N", "Al", "N", "In", "N", "Al", "N", "Al", "N", "Al", "N", "Al", "N", "In", "N", "Al", "N", "Al", "N", "Al", "N", "Al", "N", "Al", "N", "Al", "N", "Al", "N", "Al", "N", "Al", "N", "Al", "N", "Al", "N", "Al", "N", "Al", "N", "Al", "N", "Al", "N", "In", "N", "Al", "N", "Al", "N", "Al", "N", "Al", "N", "Al", "N", "Al", "N", "Al", "N"], "positions_A": [[0.014, 1.835, 1.274], [0.015, 1.711, 3.361], [1.579, 0.891, 3.894], [1.717, 0.845, 0.571], [-0.004, 1.798, 6.531], [-0.014, 1.81, 8.501], [1.592, 0.897, 9.108], [1.482, 0.834, 5.826], [-1.594, 4.614, 1.245], [-1.696, 4.683, 3.125], [-0.018, 3.708, 3.943], [-0.018, 3.819, 0.591], [-1.616, 4.593, 6.532], [-1.632, 4.587, 8.469], [-0.03, 3.68, 9.098], [-0.114, 3.601, 6.071], [3.171, 1.817, 1.283], [3.17, 1.826, 3.239], [4.784, 0.911, 3.844], [4.645, 0.863, 0.628], [3.193, 1.857, 6.5], [3.18, 1.849, 8.637], [4.755, 0.915, 9.172], [4.905, 0.982, 5.718], [1.582, 4.607, 1.238], [1.694, 4.664, 3.147], [3.198, 3.702, 3.767], [3.186, 3.665, 0.696], [1.656, 4.598, 6.568], [1.603, 4.586, 8.69], [3.189, 3.671, 9.203], [3.339, 3.761, 5.649], [0.014, 1.835, 11.682], [0.015, 1.711, 13.769], [1.579, 0.891, 14.302], [1.717, 0.845, 10.98], [-1.594, 4.614, 11.653], [-1.696, 4.683, 13.533], [-0.018, 3.708, 14.351], [-0.018, 3.819, 10.999], [3.171, 1.817, 11.691], [3.17, 1.826, 13.647], [4.784, 0.911, 14.252], [4.645, 0.863, 11.036], [1.582, 4.607, 11.646], [1.694, 4.664, 13.555], [3.198, 3.702, 14.175], [3.186, 3.665, 11.104], [-0.0, 1.837, 16.828], [-0.0, 1.837, 18.962], [1.608, 0.909, 19.369], [1.719, 0.845, 16.184], [-0.0, 1.837, 21.794], [-0.0, 1.837, 23.721], [1.61, 0.907, 24.243], [1.604, 0.911, 21.265], [-1.579, 4.6, 16.82], [-1.586, 4.596, 18.746], [-0.0, 3.694, 19.369], [-0.0, 3.822, 16.184], [-1.6, 4.588, 21.806], [-1.604, 4.585, 23.696], [-0.0, 3.697, 24.243], [-0.0, 3.689, 21.265], [3.182, 1.823, 16.82], [3.182, 1.831, 18.746], [4.756, 0.909, 19.369], [4.645, 0.845, 16.184], [3.182, 1.847, 21.806], [3.182, 1.853, 23.696], [4.754, 0.907, 24.243], [4.76, 0.911, 21.265], [1.579, 4.6, 16.82], [1.586, 4.596, 18.746], [3.182, 3.674, 19.304], [3.182, 3.674, 16.267], [1.6, 4.588, 21.806], [1.604, 4.585, 23.696], [3.182, 3.674, 24.286], [3.182, 3.674, 21.212], [-0.0, 1.837, 26.774], [-0.0, 1.837, 28.907], [1.608, 0.909, 29.314], [1.719, 0.845, 26.129], [-1.579, 4.6, 26.765], [-1.586, 4.596, 28.692], [-0.0, 3.694, 29.314], [-0.0, 3.822, 26.129], [3.182, 1.823, 26.765], [3.182, 1.831, 28.692], [4.756, 0.909, 29.314], [4.645, 0.845, 26.129], [1.579, 4.6, 26.765], [1.586, 4.596, 28.692], [3.182, 3.674, 29.249], [3.182, 3.674, 26.212]]}, "superlattice_after_relaxing": {"cell_A": [[6.364, 0.0, 0.0], [-3.182, 5.511, 0.0], [0.0, 0.0, 30.53]], "symbols": ["In", "N", "Al", "N", "Al", "N", "Al", "N", "Al", "N", "In", "N", "Al", "N", "Al", "N", "Al", "N", "Al", "N", "In", "N", "Al", "N", "Al", "N", "Al", "N", "In", "N", "Al", "N", "In", "N", "Al", "N", "Al", "N", "In", "N", "Al", "N", "Al", "N", "Al", "N", "Al", "N", "In", "N", "Al", "N", "Al", "N", "Al", "N", "Al", "N", "Al", "N", "Al", "N", "Al", "N", "Al", "N", "Al", "N", "Al", "N", "Al", "N", "Al", "N", "Al", "N", "Al", "N", "Al", "N", "In", "N", "Al", "N", "Al", "N", "Al", "N", "Al", "N", "Al", "N", "Al", "N", "Al", "N"], "positions_A": [[0.019, 1.842, 1.246], [0.024, 1.718, 3.357], [1.585, 0.901, 3.893], [1.755, 0.86, 0.629], [0.003, 1.802, 6.53], [-0.014, 1.807, 8.507], [1.586, 0.893, 9.11], [1.484, 0.836, 5.835], [-1.584, 4.628, 1.265], [-1.693, 4.688, 3.148], [-0.008, 3.712, 3.936], [0.014, 3.856, 0.668], [-1.609, 4.596, 6.535], [-1.63, 4.584, 8.477], [-0.033, 3.671, 9.097], [-0.11, 3.603, 6.076], [3.189, 1.837, 1.313], [3.185, 1.841, 3.268], [4.8, 0.925, 3.855], [4.635, 0.859, 0.649], [3.196, 1.854, 6.501], [3.176, 1.841, 8.644], [4.755, 0.912, 9.164], [4.912, 0.987, 5.732], [1.608, 4.623, 1.283], [1.716, 4.675, 3.185], [3.211, 3.709, 3.796], [3.191, 3.679, 0.681], [1.654, 4.601, 6.566], [1.597, 4.582, 8.697], [3.187, 3.666, 9.186], [3.344, 3.762, 5.677], [-0.002, 1.817, 11.707], [-0.012, 1.685, 13.833], [1.611, 0.879, 14.249], [1.702, 0.836, 10.991], [-1.615, 4.597, 11.641], [-1.736, 4.66, 13.53], [-0.011, 3.73, 14.272], [-0.028, 3.801, 11.012], [3.167, 1.819, 11.657], [3.164, 1.831, 13.602], [4.726, 0.876, 14.236], [4.641, 0.856, 11.029], [1.585, 4.595, 11.611], [1.708, 4.654, 13.513], [3.167, 3.678, 14.202], [3.181, 3.657, 11.079], [-0.012, 1.76, 16.808], [-0.006, 1.828, 18.941], [1.599, 0.913, 19.37], [1.729, 0.803, 16.134], [-0.002, 1.843, 21.792], [0.0, 1.844, 23.709], [1.608, 0.914, 24.246], [1.603, 0.917, 21.256], [-1.61, 4.585, 16.849], [-1.614, 4.602, 18.755], [-0.006, 3.692, 19.339], [-0.01, 3.794, 16.38], [-1.597, 4.59, 21.801], [-1.601, 4.592, 23.684], [0.001, 3.701, 24.247], [-0.003, 3.69, 21.238], [3.173, 1.806, 16.787], [3.177, 1.832, 18.716], [4.754, 0.913, 19.372], [4.613, 0.801, 16.126], [3.179, 1.847, 21.814], [3.182, 1.856, 23.693], [4.757, 0.914, 24.244], [4.756, 0.917, 21.257], [1.59, 4.585, 16.848], [1.602, 4.603, 18.755], [3.176, 3.67, 19.325], [3.171, 3.66, 16.177], [1.592, 4.59, 21.8], [1.601, 4.591, 23.684], [3.182, 3.682, 24.278], [3.179, 3.671, 21.216], [0.002, 1.848, 26.8], [0.007, 1.854, 28.94], [1.644, 0.915, 29.297], [1.717, 0.856, 26.125], [-1.58, 4.607, 26.761], [-1.587, 4.603, 28.676], [0.009, 3.737, 29.317], [0.004, 3.828, 26.125], [3.187, 1.839, 26.752], [3.191, 1.857, 28.661], [4.736, 0.914, 29.308], [4.653, 0.855, 26.123], [1.588, 4.607, 26.761], [1.602, 4.605, 28.677], [3.189, 3.682, 29.276], [3.185, 3.686, 26.188]]}, "run_times": ["r²SCAN+rVV10 relaxation of the 32-atom cell in our DFT code (32 atoms): 13 s on 16 vCPUs (AMD EPYC).", "HSE06 levels of the 32-atom cell in our DFT code (32 atoms): 23 s on 16 vCPUs (AMD EPYC).", "r²SCAN+rVV10 relaxation of a random cell of 256 atoms in our DFT code, 12 runs (256 atoms): 140 to 280 s each on 32 vCPUs (AMD EPYC, Intel Xeon).", "HSE06 levels of a random cell of 256 atoms in our DFT code, 12 runs (256 atoms): 11 to 18 s each on one H200."]}